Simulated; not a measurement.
{"title": "Co-reactant's ligand exchange, on α-cristobalite SiO₂(101) with 4.9 single silanols per nm²: first Hf(OiPr)₄ monomer binds at O–H and loses OiPr as iPrOH; and in this step H₂O replaces the grafted group's OiPr with OH, releasing iPrOH", "sort": "co-reactant's ligand exchange", "process": "Steps of this sort occur in a co-reactant's half-cycle of atomic layer deposition. These molecules and this surface are one of many combinations that were calculated for comparison, and need not be a working process.", "equation": "O–Hf(OiPr)₃* + H₂O → O–Hf(OH)(OiPr)₂* + iPrOH", "notation": "A star marks what is bound to the surface. The atoms before a grafted atom count the surface's hydrogens that its ligands have taken, and it may be bonded to more. OiPr is isopropoxo.", "surface": "α-cristobalite SiO₂(101) with 4.9 single silanols per nm², carrying the product of O–H* + Hf(OiPr)₄ → O–Hf(OiPr)₃* + iPrOH. As first prepared, its Hf atom was bonded to one O and one OH of the face's own", "molecules": ["Hf(OiPr)₄, tetraisopropoxohafnium", "H₂O, water", "iPrOH, isopropanol"], "series": [{"series": "on α-cristobalite SiO₂(101) with 4.9 single silanols per nm²: first M(OiPr)₄ binds at O–H and loses OiPr as iPrOH; and in this step H₂O replaces the grafted group's OiPr with OH, releasing iPrOH", "what_changes": "the central atom M", "here": "Hf"}, {"series": "on α-cristobalite SiO₂(101) with 4.9 single silanols per nm²: first HfL₄ binds at O–H and loses L as HL; and in this step H₂O replaces the grafted group's L with OH, releasing HL", "what_changes": "the ligand L", "here": "OiPr"}], "method": {"slab": "The slab was cut from the bulk crystal, with two sheets of tetrahedra. Its lowest layers are held at the bulk's places, and their cut bonds are capped with H. Its top was annealed with the learned potential PET-MAD-S 1.6, and r²SCAN+rVV10 then chose among several forms. The cell has r²SCAN+rVV10's own lattice constants. For this record DFT relaxed all but the 40 held atoms of the slab's 145 (HfSi₃₂C₉H₃₆O₆₇), in a periodic cell of 12.86 by 12.86 Å at 99° (1.63 nm²) that is 27.5 Å high.", "dft": "Plane-wave PAW DFT in our DFT code, with a cutoff of 540 eV (around which the plane waves fade out), the Γ point alone, Gaussian smearing of 0.01 eV and a dipole correction. Each gas is one molecule in a box, at the same cutoff. Structures were converged on r²SCAN+rVV10's own forces, to 0.03 eV/Å unless a doubt says otherwise, by our optimiser, in which a learned potential only chooses the next point. Each energy is then a single point with a search for lower electronic states, magnetic ones included. The values in HSE06-D3(BJ), rev-vdW-DF2, RPBE and ωB97M-V are such single points on r²SCAN+rVV10's structures, and not those methods' own minima or saddles. RPBE has no dispersion term, so can put a state that dispersion binds, as it does a large adsorbed molecule, far too high.", "search": "Paths were searched with the potential PET-MAD (PET-MAD-S 1.6, learned from r²SCAN without spin), with D3(BJ) added. From 9 choices of reacting atoms it relaxed 235 poses with the bonds half made, tried to climb from 33 of them to saddles, and drove the bonds from 20 other starts, and found 44 paths, repeats included. The choices were of these sorts: at the grafted Hf, with the molecule's hydrogen going straight to the OiPr; at the grafted Hf, with the molecule's proton passed on by an OH bonded to one Si; at the grafted Hf, with the molecule's proton passed on by an OH bonded to one Hf and one Si. A second learned potential made 176 further searches for saddles and relaxed 200 poses of the adsorbed gas. The path that is given began as the second potential's proposal. 10 of the lowest paths were then tried in DFT. The record gives one that runs downhill from the gas if there is one, and otherwise the lowest, preferring those without side reactions. Each saddle has a negative curvature in DFT, and was followed down on both sides. A lower path, or another reaction altogether, may exist. Any barrier between the gas and the path's start wasn't searched for in DFT.", "zero_point_terms": "They are harmonic, from the vibrations of 20 atoms at and around the reacting bonds, with all the others held. Each is for r²SCAN+rVV10's own states, and needn't suit a method whose value is between others.", "warnings": "The optimiser's points go through the program's interface for dynamics, which can warn of a trajectory's energy whenever the search jumps to an unrelated structure. A real change of electronic state at a given structure shows against its single point, and is then listed as a doubt."}, "known_errors": ["This sort of step missed our check against measurements. Against 4 measured apparent activation energies, of silanes with silica's OH and of water with Al–CH₃, with zero-point terms added, r²SCAN+rVV10 was off by 0.27 eV on average (31% of their mean size), and too low in 2. On the same structures the error was 0.26 eV (30%) in HSE06-D3(BJ), 0.28 eV (33%) in rev-vdW-DF2, 0.48 eV (56%) in RPBE. Of 5 differences over 0.3 eV between those cases, r²SCAN+rVV10 had the right sign in 3, and was off by 0.45 eV (55%) on average. One reference was measured in supercritical CO₂, and one is our slope through two measured rates. No barrier of a metal precursor, or on a nitride, was checked. As a rough test of energies, one molecule's ligand exchanges in r²SCAN+rVV10 released this share of a whole cycle's measured heat, which includes the film's condensation: 72% for Al₂O₃.", "In 97 random steps of this kind, searched with one potential, a second search with twice the tries found a path more than 0.1 eV lower, or one with no barrier, in 16, where barriers averaged 0.9 eV. Three slower ones hadn't ended, and neither search can find a mechanism that wasn't among its routes.", "On our structures, mostly of non-metals, VASP's single points repeated 133 of r²SCAN+rVV10's barriers to 0.008 eV on average (1% of their mean size), and 159 reaction energies to 0.012 eV (1%). A finer k-mesh moved such values by under 0.01 eV on average (under 1%), and by 0.17 eV at most.", "Energies are electronic ones, extrapolated to no smearing, with no zero-point, thermal or entropy terms and no spin–orbit coupling. They hold for this slab and coverage, and the slab's size wasn't varied for this case."], "reacting_bonds": {"site_and_mechanism": "at the grafted Hf, with the molecule's hydrogen going straight to the OiPr", "bonds_to_form": ["H147–O138", "Hf112–O146"], "bonds_to_break": ["O146–H147"], "bonds_free_to_break_or_stay": ["Hf112–O138"]}, "outcome": "One saddle was found on the path. The path's largest rise is from the adsorbed complex to the products apart.", "values": [{"quantity": "barrier", "definition": "The energy of the saddle less that of the adsorbed complex. The path itself starts 0.18 eV above the latter, and no barrier between those two was calculated.", "eV": {"r²SCAN+rVV10": 0.43, "HSE06-D3(BJ)": 0.45, "rev-vdW-DF2": 0.41, "RPBE": 0.53, "ωB97M-V": 0.51}, "agreement": "The slab's 4 methods with dispersion span 0.10 eV, or 23% of r²SCAN+rVV10's value.", "zero_point_term_to_add_eV": {"r²SCAN+rVV10": -0.11}}, {"quantity": "saddle's energy from the gas", "definition": "The energy of the saddle less that of the reactants apart. It's negative where the saddle lies below the gas's level.", "eV": {"r²SCAN+rVV10": -0.47, "HSE06-D3(BJ)": -0.31, "rev-vdW-DF2": -0.36, "RPBE": 0.23, "ωB97M-V": -0.37}, "agreement": "The slab's 4 methods with dispersion agree on the sign, and span 0.16 eV, or 34% of r²SCAN+rVV10's value. RPBE, without dispersion, has the opposite sign to r²SCAN+rVV10.", "zero_point_term_to_add_eV": {"r²SCAN+rVV10": 0.0}}, {"quantity": "reverse barrier", "definition": "The energy of the saddle less that of the path's end.", "eV": {"r²SCAN+rVV10": 0.25, "HSE06-D3(BJ)": 0.29, "rev-vdW-DF2": 0.24, "RPBE": 0.28, "ωB97M-V": 0.36}, "agreement": "The slab's 4 methods with dispersion span 0.12 eV, or 48% of r²SCAN+rVV10's value.", "zero_point_term_to_add_eV": {"r²SCAN+rVV10": -0.1}}, {"quantity": "largest rise", "definition": "Each method's own largest rise from one state to a later one, between the reactants and the products, among the states that it calculated. In r²SCAN+rVV10 it's from the adsorbed complex to the products apart.", "eV": {"r²SCAN+rVV10": 1.06, "HSE06-D3(BJ)": 0.93, "rev-vdW-DF2": 0.93, "RPBE": 0.53, "ωB97M-V": 1.07}, "agreement": "The slab's 4 methods with dispersion span 0.14 eV, or 13% of r²SCAN+rVV10's value.", "zero_point_term_to_add_eV": {"r²SCAN+rVV10": -0.05}}, {"quantity": "adsorption energy", "definition": "The energy of the adsorbed complex less that of the reactants apart. It's negative where the gas binds, before it reacts. Only places near the reacting sites were searched.", "eV": {"r²SCAN+rVV10": -0.9, "HSE06-D3(BJ)": -0.76, "rev-vdW-DF2": -0.77, "RPBE": -0.3, "ωB97M-V": -0.87}, "agreement": "The slab's 4 methods with dispersion agree on the sign, and span 0.14 eV, or 16% of r²SCAN+rVV10's value. RPBE, without dispersion, has the same sign as r²SCAN+rVV10.", "zero_point_term_to_add_eV": {"r²SCAN+rVV10": 0.11}}, {"quantity": "reaction energy", "definition": "The energy of the products apart less that of the reactants apart. It's negative where the step releases energy. The surface after was relaxed from this path's end, and may not be in its lowest form.", "eV": {"r²SCAN+rVV10": 0.17, "HSE06-D3(BJ)": 0.18, "rev-vdW-DF2": 0.16, "RPBE": -0.22, "ωB97M-V": 0.2}, "agreement": "The slab's 4 methods with dispersion agree on the sign, and span 0.04 eV, or 24% of r²SCAN+rVV10's value. RPBE, without dispersion, has the opposite sign to r²SCAN+rVV10.", "zero_point_term_to_add_eV": {"r²SCAN+rVV10": 0.06}}, {"quantity": "reaction energy before anything leaves", "definition": "The energy of the path's end less that of the reactants apart.", "eV": {"r²SCAN+rVV10": -0.72, "HSE06-D3(BJ)": -0.6, "rev-vdW-DF2": -0.6, "RPBE": -0.04, "ωB97M-V": -0.73}, "agreement": "The slab's 4 methods with dispersion agree on the sign, and span 0.13 eV, or 18% of r²SCAN+rVV10's value. RPBE, without dispersion, has the same sign as r²SCAN+rVV10.", "zero_point_term_to_add_eV": {"r²SCAN+rVV10": 0.1}}, {"quantity": "desorption energy of what leaves", "definition": "The energy of the products apart less that of the path's end. It includes the surface's relaxation afterwards, and no barrier to it was searched for.", "eV": {"r²SCAN+rVV10": 0.89, "HSE06-D3(BJ)": 0.77, "rev-vdW-DF2": 0.76, "RPBE": -0.17, "ωB97M-V": 0.92}, "agreement": "The slab's 4 methods with dispersion agree on the sign, and span 0.16 eV, or 18% of r²SCAN+rVV10's value. RPBE, without dispersion, has the opposite sign to r²SCAN+rVV10.", "zero_point_term_to_add_eV": {"r²SCAN+rVV10": -0.05}}], "rate_constants": {"about": "log₁₀ of rates in s⁻¹ over one saddle at one site, by harmonic transition-state theory. Each takes its method's energies, and r²SCAN+rVV10's quantum vibrations of the atoms that the zero-point terms cover, with those under 50 cm⁻¹ raised to that. The spread is that of the methods with dispersion. It isn't the whole error, since tunnelling, other paths, anharmonic motion and the other atoms' entropy are left out. None is given where a barrier is too low for the theory, or from a molecule that the method binds by under 3kT. They haven't been checked against measurements, and aren't rates of growth or etching.", "tables": [{"of": "From the gas over the saddle. It's for a free site and an ideal gas at 1 Torr, and holds while adsorbed molecules mostly desorb again. None is given where they would mostly fill the site. The products lie above this saddle, so the whole step can be far slower.", "rates": [{"celsius": 300, "log10_per_second": {"r²SCAN+rVV10": null, "HSE06-D3(BJ)": 4.8, "rev-vdW-DF2": null, "RPBE": 0.1, "ωB97M-V": null}}, {"celsius": 400, "log10_per_second": {"r²SCAN+rVV10": null, "HSE06-D3(BJ)": 4.4, "rev-vdW-DF2": 4.8, "RPBE": 0.4, "ωB97M-V": 4.8}}]}, {"of": "From the adsorbed complex over the saddle. The molecule can desorb instead, so this doesn't rank gases by how readily they react. The products lie above this saddle, so the whole step can be far slower.", "rates": [{"celsius": 100, "log10_per_second": {"r²SCAN+rVV10": 8.0, "HSE06-D3(BJ)": 7.8, "rev-vdW-DF2": 8.3, "RPBE": 6.7, "ωB97M-V": 7.0}, "spread_in_decades": 1.3}, {"celsius": 200, "log10_per_second": {"r²SCAN+rVV10": 9.0, "HSE06-D3(BJ)": 8.8, "rev-vdW-DF2": 9.2, "RPBE": 7.9, "ωB97M-V": 8.2}, "spread_in_decades": 1.0}, {"celsius": 300, "log10_per_second": {"r²SCAN+rVV10": 9.6, "HSE06-D3(BJ)": 9.4, "rev-vdW-DF2": 9.8, "RPBE": 8.7, "ωB97M-V": 8.9}, "spread_in_decades": 0.9}, {"celsius": 400, "log10_per_second": {"r²SCAN+rVV10": 10.1, "HSE06-D3(BJ)": 9.9, "rev-vdW-DF2": 10.2, "RPBE": 9.3, "ωB97M-V": 9.5}, "spread_in_decades": 0.7}]}, {"of": "Backwards from the path's end over the saddle. The molecule can desorb instead, so this doesn't rank gases by how readily they react.", "rates": [{"celsius": 100, "log10_per_second": {"r²SCAN+rVV10": 10.5, "HSE06-D3(BJ)": 10.0, "rev-vdW-DF2": 10.7, "RPBE": null, "ωB97M-V": 9.0}, "spread_in_decades": 1.7}, {"celsius": 200, "log10_per_second": {"r²SCAN+rVV10": 11.0, "HSE06-D3(BJ)": 10.6, "rev-vdW-DF2": 11.1, "RPBE": null, "ωB97M-V": 9.8}, "spread_in_decades": 1.3}, {"celsius": 300, "log10_per_second": {"r²SCAN+rVV10": 11.3, "HSE06-D3(BJ)": 10.9, "rev-vdW-DF2": 11.4, "RPBE": null, "ωB97M-V": 10.3}, "spread_in_decades": 1.1}, {"celsius": 400, "log10_per_second": {"r²SCAN+rVV10": 11.5, "HSE06-D3(BJ)": 11.2, "rev-vdW-DF2": 11.6, "RPBE": null, "ωB97M-V": 10.6}, "spread_in_decades": 1.0}]}]}, "notes": ["The search met a form of the surface 0.04 eV below the one that it began from, and energies count from the lower. A state that doesn't share that form may be too high by about as much.", "A separate search over sites and conformers found no product of this equation alone that lies more than 0.05 eV below this path's."], "states": {"about": "All of these are r²SCAN+rVV10's, unless a key names another method. An atom's number is its place in the cell, and a bonded neighbour is any atom within about 1.3 times the sum of the covalent radii, which at a saddle can be a mere contact. Energies count from the surface before the step, with any arriving gas far away. An imaginary wavenumber is from DFT's curvature along a direction that the optimiser's model gave, so its size is a lower limit. Stiff vibrations are the harmonic ones above 1300 cm⁻¹, of the atoms around the reacting bonds alone. A slab's gap and edges are those of the whole thin slab at its k-points, surface states and underside included, so they aren't the material's own. Where a molecule has no bound empty level, its LUMO is a state of its box. The dipole is the whole cell's, and is positive where its positive end is on top.", "in_order": [{"state": "the surface before the step", "is": "a minimum", "lengths_Å": {"Hf112–O138": 2.01}, "bonded_neighbours_Å": {"Hf112": "O116 1.91, O98 1.94, O127 1.98, O138 2.01, O104 2.42", "O138": "C136 1.44, Hf112 2.01"}, "bader_charges_e": {"Hf112": 2.67, "O138": -1.24}, "gap_eV": {"r²SCAN+rVV10": 5.4, "HSE06-D3(BJ)": 6.34}, "band_edges_from_the_vacuum_eV": {"r²SCAN+rVV10": {"highest_filled": -6.43, "lowest_empty": -1.03}, "HSE06-D3(BJ)": {"highest_filled": -7.22, "lowest_empty": -0.88}}, "dipole_e_Å": 0.42}, {"state": "the arriving gas", "is": "a molecule of H₂O", "lengths_Å": {"O146–H147": 0.96}, "stiff_vibrations_per_cm": [1642, 3811, 3913], "bonded_neighbours_Å": {"O146": "H147 0.96, H148 0.96", "H147": "O146 0.96"}, "bader_charges_e": {"O146": -1.13, "H147": 0.57}, "homo_lumo_gap_eV": {"r²SCAN+rVV10": 7.22, "HSE06-D3(BJ)": 7.97}}, {"state": "the adsorbed complex", "is": "a minimum off the path, the lowest that was found with the gas whole, which may lie at another site", "energy_eV": -0.9, "lengths_Å": {"O146–H147": 0.97, "O146–Hf112": 2.29, "H148–Hf112": 2.75}, "bonded_neighbours_Å": {"Hf112": "O116 1.91, O138 2.00, O127 2.00, O98 2.05, O146 2.29, O104 2.43", "O146": "H148 0.97, H147 0.97, Hf112 2.29", "H147": "O146 0.97", "H148": "O146 0.97"}, "bader_charges_e": {"Hf112": 2.72, "O146": -1.24, "H147": 0.64, "H148": 0.62, "sum over the atoms from the gas": 0.01}, "gap_eV": {"r²SCAN+rVV10": 4.96, "HSE06-D3(BJ)": 5.93}, "dipole_e_Å": 0.12}, {"state": "the path's start", "is": "a minimum", "energy_eV": -0.72, "lengths_Å": {"H147–O138": 2.17, "Hf112–O146": 2.36, "O146–H147": 0.97, "Hf112–O138": 2.07}}, {"state": "the saddle", "is": "a saddle", "energy_eV": -0.47, "lengths_Å": {"H147–O138": 1.2, "Hf112–O146": 2.19, "O146–H147": 1.23, "Hf112–O138": 2.27}, "angles_deg": {"O146–H147–O138": 146, "Hf112–O138–H147": 74, "H147–O146–Hf112": 77, "O138–Hf112–O146": 63}, "imaginary_wavenumber_per_cm": 683, "bonded_neighbours_Å": {"Hf112": "O116 1.90, O127 1.96, O98 1.98, O146 2.19, O138 2.27, O104 2.45, H147 2.25", "O138": "H147 1.20, C136 1.45, Hf112 2.27", "O146": "H148 0.96, H147 1.23, Hf112 2.19", "H147": "O138 1.20, O146 1.23, Hf112 2.25"}, "bader_charges_e": {"Hf112": 2.71, "O138": -1.22, "O146": -1.25, "H147": 0.62}, "gap_eV": {"r²SCAN+rVV10": 5.49, "HSE06-D3(BJ)": 6.4}, "dipole_e_Å": 0.36}, {"state": "the path's end", "is": "a minimum", "energy_eV": -0.72, "lengths_Å": {"H147–O138": 0.99, "Hf112–O146": 2.09, "O146–H147": 1.77, "Hf112–O138": 2.39}, "bonded_neighbours_Å": {"Hf112": "O116 1.91, O127 1.97, O98 2.00, O146 2.09, O104 2.39, O138 2.39", "O138": "H147 0.99, C136 1.47, Hf112 2.39", "O146": "H148 0.96, Hf112 2.09", "H147": "O138 0.99"}, "bader_charges_e": {"Hf112": 2.72, "O138": -1.19, "O146": -1.29, "H147": 0.62}, "gap_eV": {"r²SCAN+rVV10": 5.58, "HSE06-D3(BJ)": 6.39}, "dipole_e_Å": 0.68}, {"state": "the surface after the step", "is": "a minimum", "lengths_Å": {"Hf112–O146": 2.03}, "stiff_vibrations_per_cm": [3741, 3844], "bonded_neighbours_Å": {"Hf112": "O116 1.91, O98 1.94, O127 1.97, O146 2.03, O104 2.41", "O146": "H148 0.96, Hf112 2.03"}, "bader_charges_e": {"Hf112": 2.68, "O146": -1.28}, "gap_eV": {"r²SCAN+rVV10": 5.45, "HSE06-D3(BJ)": 6.36}, "band_edges_from_the_vacuum_eV": {"r²SCAN+rVV10": {"highest_filled": -6.51, "lowest_empty": -1.07}, "HSE06-D3(BJ)": {"highest_filled": -7.3, "lowest_empty": -0.94}}, "dipole_e_Å": 0.44}, {"state": "the leaving gas", "is": "a molecule of C₃H₈O", "lengths_Å": {"H147–O138": 0.96}, "bonded_neighbours_Å": {"O138": "H147 0.96, C136 1.43", "H147": "O138 0.96"}, "bader_charges_e": {"O138": -1.11, "H147": 0.55}, "homo_lumo_gap_eV": {"r²SCAN+rVV10": 6.31, "HSE06-D3(BJ)": 6.89}}]}, "structures": {"about": "Positions in Å of the reacting groups and the atoms that hold them, with the vacuum along +z. The slab is periodic in its plane, so two bonded atoms may be printed a cell apart. The minima and saddles are r²SCAN+rVV10's.", "the path's start": "O98 1.60 11.26 13.78; O104 4.73 11.45 14.13; Hf112 2.66 11.41 15.43; O116 1.24 11.15 16.67; O127 2.86 13.40 15.48; C135 4.20 7.75 17.06; C136 3.00 8.50 16.50; C137 2.02 7.57 15.81; O138 3.45 9.50 15.56; H139 4.89 8.43 17.57; H140 4.74 7.24 16.26; H141 3.87 7.01 17.79; H142 2.48 9.01 17.32; H143 1.19 8.13 15.38; H144 1.62 6.84 16.51; H145 2.52 7.02 15.00; O146 4.39 11.49 17.03; H147 4.81 10.64 16.82; H148 5.05 12.18 16.87", "the saddle": "O98 1.66 11.22 13.82; O104 4.70 11.46 14.12; Hf112 2.67 11.52 15.50; O116 1.21 11.25 16.69; O127 2.82 13.48 15.48; C135 3.84 7.48 17.13; C136 2.80 8.43 16.56; C137 1.76 7.72 15.73; O138 3.47 9.41 15.73; H139 4.58 8.02 17.72; H140 4.35 6.95 16.33; H141 3.36 6.74 17.78; H142 2.31 8.97 17.38; H143 1.08 8.44 15.27; H144 1.18 7.03 16.33; H145 2.24 7.15 14.93; O146 4.29 11.23 16.92; H147 4.15 10.11 16.44; H148 5.17 11.61 16.80", "the path's end": "O98 1.75 11.23 13.85; O104 4.73 11.68 14.19; Hf112 2.75 11.67 15.53; O116 1.33 11.31 16.77; O127 2.71 13.64 15.50; C135 3.77 7.46 17.12; C136 2.77 8.43 16.52; C137 1.77 7.76 15.62; O138 3.50 9.41 15.69; H139 4.50 7.98 17.74; H140 4.30 6.92 16.33; H141 3.25 6.74 17.75; H142 2.27 9.00 17.30; H143 1.13 8.50 15.13; H144 1.12 7.10 16.20; H145 2.27 7.16 14.87; O146 4.45 11.49 16.72; H147 4.20 9.80 16.27; H148 4.55 11.80 17.62"}, "run_times": ["search for the lowest product with the learned potential PET-MAD and D3(BJ), 2 runs (148 to 157 atoms): 610 to 830 s each on 16 vCPUs (AMD EPYC).", "first guesses at the step's saddles with the learned potential PET-MAD and D3(BJ), 2 runs (148 to 157 atoms): 543 to 582 s each on 16 vCPUs (AMD EPYC).", "relaxations with a learned potential, and not DFT, 3 runs (136 to 148 atoms): 36 to 51 s each on one shared H100.", "checks of the proposed structures with the learned potential PET-MAD and D3(BJ), 3 runs (148 to 157 atoms): 78 to 403 s each on 8 vCPUs (AMD EPYC, Intel Xeon).", "r²SCAN+rVV10 relaxation in our DFT code, with the learned potential PET-MAD choosing the steps, 18 runs (112 to 148 atoms): 32 to 442 s each on 16 vCPUs (AMD EPYC, AMD EPYC 9755, Intel Xeon).", "r²SCAN+rVV10 single point in our DFT code, with a search for lower electronic states, 21 runs (112 to 148 atoms): 43 to 274 s each on 16 vCPUs (AMD EPYC, AMD EPYC 9755, Intel Xeon).", "r²SCAN+rVV10 relaxation of a molecule in our DFT code, with the learned potential PET-MAD choosing the steps (45 atoms): 144 s on 16 vCPUs (AMD EPYC).", "r²SCAN+rVV10 single point of a molecule in our DFT code, with a search for lower electronic states (45 atoms): 68 s on 16 vCPUs (AMD EPYC).", "search for the step's paths with the learned potential PET-MAD and D3(BJ) (148 atoms): 5,602 s on 16 vCPUs (Intel Xeon).", "searches for saddles and their ends with a learned potential, and not DFT, 3 runs (148 atoms): 61 to 392 s each on one shared H100.", "turning groups about their bonds, with no energies: 2 s on 4 vCPUs (AMD EPYC).", "r²SCAN+rVV10 relaxation of a molecule in our DFT code, with the learned potential PET-MAD choosing the steps, 3 runs (3 to 12 atoms): 12 to 67 s each on 8 vCPUs (AMD EPYC, AMD EPYC 9755).", "r²SCAN+rVV10 single point of a molecule in our DFT code, with a search for lower electronic states, 3 runs (3 to 12 atoms): 15 to 50 s each on 8 vCPUs (AMD EPYC, AMD EPYC 9755).", "r²SCAN+rVV10 search for saddles and their ends in our DFT code, with the learned potential PET-MAD choosing the steps (148 atoms): 1,613 s on 16 vCPUs (AMD EPYC).", "rev-vdW-DF2 single point of a molecule in our DFT code, with a search for lower electronic states, 2 runs (3 to 12 atoms): 11 to 39 s each on 8 vCPUs (AMD EPYC, Intel Xeon).", "RPBE single point of a molecule in our DFT code, with a search for lower electronic states, 2 runs (3 to 12 atoms): 6 to 21 s each on 8 vCPUs (AMD EPYC, Intel Xeon).", "HSE06-D3(BJ) single point of a molecule in our DFT code, with a search for lower electronic states, 2 runs (3 to 12 atoms): 12 to 67 s each on 8 vCPUs (AMD EPYC, Intel Xeon).", "ωB97M-V single point of a molecule in our DFT code, with a search for lower electronic states, 2 runs (3 to 12 atoms): 34 to 178 s each on 8 vCPUs (AMD EPYC, Intel Xeon).", "rev-vdW-DF2 single point in our DFT code, with a search for lower electronic states (145 atoms): 56 s on 16 vCPUs (AMD EPYC).", "RPBE single point in our DFT code, with a search for lower electronic states (145 atoms): 47 s on 16 vCPUs (Intel Xeon).", "HSE06-D3(BJ) single point in our DFT code, with a search for lower electronic states (145 atoms): 205 s on 16 vCPUs (AMD EPYC).", "a run of our DFT code that needed more memory (145 atoms): 1,571 s on 16 vCPUs (AMD EPYC).", "ωB97M-V single point in our DFT code, with a search for lower electronic states (145 atoms): 2,190 s on 32 vCPUs (AMD EPYC 9755).", "rev-vdW-DF2 single points on 4 structures in our DFT code, with a search for lower electronic states (148 atoms): 266 s on 16 vCPUs (Intel Xeon).", "RPBE single points on 4 structures in our DFT code, with a search for lower electronic states (148 atoms): 133 s on 16 vCPUs (AMD EPYC).", "HSE06-D3(BJ) single points on 4 structures in our DFT code, with a search for lower electronic states (148 atoms): 1,906 s on 16 vCPUs (Intel Xeon).", "ωB97M-V single points on 4 structures in our DFT code, with a search for lower electronic states (148 atoms): 6,636 s on 16 vCPUs (Intel Xeon).", "r²SCAN+rVV10 force constants by finite differences in our DFT code, 5 runs (136 to 148 atoms): 1,001 to 2,608 s each on 16 vCPUs (Intel Xeon).", "r²SCAN+rVV10 force constants by finite differences in our DFT code, 2 runs (3 to 12 atoms): 35 to 656 s each on 8 vCPUs (AMD EPYC, Intel Xeon)."]}